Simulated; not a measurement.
{"material": "In₀.₁₂₅Ga₀.₈₇₅N/GaN on GaN(10−10)", "family": "junctions of wurtzite nitrides and oxides", "design": {"substrate": "GaN", "face": "10-10", "first": "In0.125Ga0.875N", "second": "GaN"}, "junction": "In₀.₁₂₅Ga₀.₈₇₅N/GaN on GaN(10−10)", "substrate": "GaN", "face": "10-10", "method": "VASP 6.6.1. Each layer is strained to the substrate's lattice and relaxed in r²SCAN+rVV10. Its band edges are HSE06's, plus the shift that spin–orbit coupling gives the valence edge in r²SCAN. In the first layer, the runs without and with the coupling were repeated with a tighter solver, and the shift is from those. A superlattice of the two, relaxed in r²SCAN, lines them up. An alloy's conduction edge is the centre of its lowest unfolded valley.", "check_against_measurements": {"summary": "Against ten measured wurtzite junctions, all with GaN or ZnO as one side, changes in the barrier for holes were worse than predicting none. That comes from ScAlN on GaN, which missed a second-hand value (Jin et al., 2020, as quoted by Lonergan et al., 2026) by 0.79 eV. Our DFT code gives the same barrier within 0.01, and the cause is unchecked. Scandium was left out of these rules after that was seen. The other nine missed by 0.07 on average, where their measured barriers average only 0.11 and none is over 0.25, so they miss the bar too. Of four barriers for electrons, two came out at about half the measured value, and one at over twice it. Larger barriers are unchecked, and the gaps weren't scored.", "properties": {"barrier for electrons": {"bar": "missed, with only four measured junctions against the six needed, which were 0.18 eV off on barriers that average 0.33", "least_change_taken_as_resolved": "0.35 eV"}, "barrier for holes": {"bar": "missed, with an error in a change of 0.25 eV, or 0.09 without one junction with scandium, where predicting no change has 0.17 and the bar is half of that", "least_change_taken_as_resolved": "0.35 eV"}}, "failed": {"barrier for holes, counting one junction with scandium, which was then left out of the family": "an error in a change of 0.25 eV, against a bar of 0.09 and 0.17 for predicting no change"}}, "limits": "The atoms are at rest and the interfaces abrupt. Each layer is taken as coherent and uniform, whether or not it could be grown so. This method's gaps are mostly too small, by up to about 0.3 eV in cubic III–V compounds, 0.5 in cubic II–VI ones and 0.9 in ZnO, so it can close a narrow gap that is really open. An alloy's small cell can split its top valence bands without any strain, which lifts its valence edge. The small cell also mixes the valleys, so the conduction edge can lie 0.3 eV or more above the cell's lowest level, and is then uncertain by about 0.1. The check against measurements was made without the tighter solver, so it doesn't test that step.", "definition": "A barrier is the step in energy that a carrier meets in passing from the first layer into the second, as the mean of the superlattice's two interfaces. For electrons it is the second layer's conduction edge less the first's, and for holes the first layer's valence edge less the second's.", "barriers_eV": {"HSE06": {"electrons": 0.308, "holes": 0.133}, "HSE06 with spin–orbit coupling": {"electrons": 0.308, "holes": 0.13}}, "alignment_as_calculated": "of type I, with both carriers in the first layer, though its smaller barrier is near enough to zero for the method's error to change the type", "first_layer": {"material": "In0.125Ga0.875N", "cell": "one special quasirandom structure of 32 atoms", "unstrained_a_by_Vegards_law_A": 3.227, "mean_strain_in_plane_percent": -1.34, "strain_along_growth_axis_percent": 0.98, "mean_tensile_stress_in_plane_GPa": -5.3, "mean_bond_lengths_A": {"Ga–N": 1.946, "In–N": 2.091}, "band_gap_eV": {"HSE06": 2.783, "HSE06 with spin–orbit coupling": 2.784}, "HSE06_valleys_above_conduction_edge_eV": {"Γ": [0.0], "U": [2.37, 2.46, 2.37], "M": [3.15, 3.55, 3.15], "K": [3.44]}, "r2SCAN_splitting_of_top_two_valence_bands_by_strain_and_the_cells_low_symmetry_eV": 0.09, "structure_before_relaxing": {"cell_A": [[10.362, 0.0, 0.0], [0.0, 6.364, 0.0], [0.0, -3.182, 5.635]], "symbols": ["In", "N", "Ga", "N", "Ga", "N", "In", "N", "Ga", "N", "Ga", "N", "Ga", "N", "Ga", "N", "Ga", "N", "Ga", "N", "Ga", "N", "Ga", "N", "Ga", "N", "Ga", "N", "Ga", "N", "Ga", "N"], "positions_A": [[1.295, 0.0, 1.878], [3.238, 0.0, 1.878], [3.886, 1.591, 0.939], [0.648, 1.591, 0.939], [1.295, -1.591, 4.696], [3.238, -1.591, 4.696], [3.886, 0.0, 3.756], [0.648, 0.0, 3.756], [1.295, 3.182, 1.878], [3.238, 3.182, 1.878], [3.886, 4.773, 0.939], [0.648, 4.773, 0.939], [1.295, 1.591, 4.696], [3.238, 1.591, 4.696], [3.886, 3.182, 3.756], [0.648, 3.182, 3.756], [6.476, 0.0, 1.878], [8.419, 0.0, 1.878], [9.067, 1.591, 0.939], [5.829, 1.591, 0.939], [6.476, -1.591, 4.696], [8.419, -1.591, 4.696], [9.067, 0.0, 3.756], [5.829, 0.0, 3.756], [6.476, 3.182, 1.878], [8.419, 3.182, 1.878], [9.067, 4.773, 0.939], [5.829, 4.773, 0.939], [6.476, 1.591, 4.696], [8.419, 1.591, 4.696], [9.067, 3.182, 3.756], [5.829, 3.182, 3.756]]}, "structure_after_relaxing": {"cell_A": [[10.362, 0.0, 0.0], [0.0, 6.364, 0.0], [0.0, -3.182, 5.644]], "symbols": ["In", "N", "Ga", "N", "Ga", "N", "In", "N", "Ga", "N", "Ga", "N", "Ga", "N", "Ga", "N", "Ga", "N", "Ga", "N", "Ga", "N", "Ga", "N", "Ga", "N", "Ga", "N", "Ga", "N", "Ga", "N"], "positions_A": [[1.257, -0.0, 1.882], [3.356, -0.0, 1.784], [3.91, 1.598, 0.923], [0.583, 1.696, 0.879], [1.242, -1.6, 4.724], [3.18, -1.683, 4.78], [3.922, 0.0, 3.783], [0.6, 0.0, 3.869], [1.284, 3.182, 1.872], [3.254, 3.182, 1.893], [3.91, 4.765, 0.923], [0.583, 4.668, 0.879], [1.242, 1.6, 4.724], [3.18, 1.683, 4.78], [3.854, 3.182, 3.774], [0.648, 3.182, 3.734], [6.509, 0.0, 1.859], [8.462, 0.0, 1.884], [9.026, 1.614, 0.931], [5.864, 1.597, 0.916], [6.507, -1.613, 4.706], [8.437, -1.611, 4.714], [9.019, -0.0, 3.779], [6.028, -0.0, 3.747], [6.459, 3.182, 1.891], [8.397, 3.182, 1.906], [9.026, 4.75, 0.931], [5.864, 4.767, 0.916], [6.507, 1.613, 4.706], [8.437, 1.611, 4.714], [9.064, 3.182, 3.749], [5.817, 3.182, 3.752]]}}, "second_layer": {"material": "GaN", "cell": "four atoms", "unstrained_a_by_Vegards_law_A": 3.182, "mean_strain_in_plane_percent": 0.0, "strain_along_growth_axis_percent": -0.0, "mean_tensile_stress_in_plane_GPa": 0.0, "mean_bond_lengths_A": {"Ga–N": 1.947}, "band_gap_eV": {"HSE06": 3.224, "HSE06 with spin–orbit coupling": 3.222}, "HSE06_valleys_above_conduction_edge_eV": {"Γ": [-0.0], "U": [2.18, 2.18, 2.18], "K": [3.11], "M": [3.15, 3.15, 3.15]}, "r2SCAN_splitting_of_top_two_valence_bands_eV": 0.004, "structure_before_relaxing": {"cell_A": [[5.181, 0.0, 0.0], [0.0, 3.182, 0.0], [0.0, -1.591, 2.756]], "symbols": ["Ga", "N", "Ga", "N"], "positions_A": [[1.295, 0.0, 1.837], [3.238, 0.0, 1.837], [3.886, 1.591, 0.919], [0.648, 1.591, 0.919]]}, "structure_after_relaxing": {"cell_A": [[5.181, 0.0, 0.0], [0.0, 3.182, 0.0], [0.0, -1.591, 2.756]], "symbols": ["Ga", "N", "Ga", "N"], "positions_A": [[1.291, 0.0, 1.837], [3.243, 0.0, 1.837], [3.881, 1.591, 0.919], [0.652, 1.591, 0.919]]}}, "superlattice_before_relaxing": {"cell_A": [[10.362, 0.0, 0.0], [0.0, 6.364, 0.0], [0.0, 0.0, 22.31]], "symbols": ["In", "N", "Ga", "N", "Ga", "N", "In", "N", "Ga", "N", "Ga", "N", "Ga", "N", "Ga", "N", "Ga", "N", "Ga", "N", "Ga", "N", "Ga", "N", "Ga", "N", "Ga", "N", "Ga", "N", "Ga", "N", "In", "N", "Ga", "N", "Ga", "N", "In", "N", "Ga", "N", "Ga", "N", "Ga", "N", "Ga", "N", "Ga", "N", "Ga", "N", "Ga", "N", "Ga", "N", "Ga", "N", "Ga", "N", "Ga", "N", "Ga", "N", "Ga", "N", "Ga", "N", "Ga", "N", "Ga", "N", "Ga", "N", "Ga", "N", "Ga", "N", "Ga", "N", "Ga", "N", "Ga", "N", "Ga", "N", "Ga", "N", "Ga", "N", "Ga", "N", "Ga", "N", "Ga", "N", "Ga", "N", "Ga", "N", "Ga", "N", "Ga", "N", "Ga", "N", "Ga", "N", "Ga", "N", "Ga", "N", "Ga", "N", "Ga", "N", "Ga", "N", "Ga", "N", "Ga", "N", "Ga", "N", "Ga", "N", "Ga", "N"], "positions_A": [[1.257, 6.364, 1.882], [3.356, 6.364, 1.784], [3.91, 1.598, 0.923], [0.583, 1.696, 0.879], [1.242, 4.764, 4.724], [3.18, 4.681, 4.78], [3.922, 0.0, 3.783], [0.6, 0.0, 3.869], [1.284, 3.182, 1.872], [3.254, 3.182, 1.893], [3.91, 4.765, 0.923], [0.583, 4.668, 0.879], [1.242, 1.6, 4.724], [3.18, 1.683, 4.78], [3.854, 3.182, 3.774], [0.648, 3.182, 3.734], [6.509, 0.0, 1.859], [8.462, 0.0, 1.884], [9.026, 1.614, 0.931], [5.864, 1.597, 0.916], [6.507, 4.751, 4.706], [8.437, 4.753, 4.714], [9.019, 6.364, 3.779], [6.028, 6.364, 3.747], [6.459, 3.182, 1.891], [8.397, 3.182, 1.906], [9.026, 4.75, 0.931], [5.864, 4.767, 0.916], [6.507, 1.613, 4.706], [8.437, 1.611, 4.714], [9.064, 3.182, 3.749], [5.817, 3.182, 3.752], [1.257, 3.182, 7.526], [3.356, 3.182, 7.428], [3.91, 4.78, 6.567], [0.583, 4.878, 6.523], [1.242, 1.582, 10.368], [3.18, 1.499, 10.424], [3.922, 3.182, 9.427], [0.6, 3.182, 9.513], [1.284, -0.0, 7.516], [3.254, 6.364, 7.537], [3.91, 1.583, 6.567], [0.583, 1.486, 6.523], [1.242, 4.782, 10.368], [3.18, 4.865, 10.424], [3.854, 0.0, 9.417], [0.648, 0.0, 9.378], [6.509, 3.182, 7.503], [8.462, 3.182, 7.528], [9.026, 4.796, 6.575], [5.864, 4.779, 6.56], [6.507, 1.569, 10.35], [8.437, 1.571, 10.358], [9.019, 3.182, 9.423], [6.028, 3.182, 9.391], [6.459, 0.0, 7.535], [8.397, -0.0, 7.55], [9.026, 1.568, 6.575], [5.864, 1.585, 6.56], [6.507, 4.795, 10.35], [8.437, 4.793, 10.358], [9.064, 6.364, 9.393], [5.817, -0.0, 9.396], [1.291, 0.0, 13.125], [3.243, -0.0, 13.125], [3.881, 1.591, 12.206], [0.652, 1.591, 12.206], [1.291, 4.773, 15.881], [3.243, 4.773, 15.881], [3.881, 6.364, 14.962], [0.652, 0.0, 14.962], [1.291, 3.182, 18.636], [3.243, 3.182, 18.636], [3.881, 4.773, 17.718], [0.652, 4.773, 17.718], [1.291, 1.591, 21.392], [3.243, 1.591, 21.392], [3.881, 3.182, 20.473], [0.652, 3.182, 20.473], [1.291, 3.182, 13.125], [3.243, 3.182, 13.125], [3.881, 4.773, 12.206], [0.652, 4.773, 12.206], [1.291, 1.591, 15.881], [3.243, 1.591, 15.881], [3.881, 3.182, 14.962], [0.652, 3.182, 14.962], [1.291, 0.0, 18.636], [3.243, -0.0, 18.636], [3.881, 1.591, 17.718], [0.652, 1.591, 17.718], [1.291, 4.773, 21.392], [3.243, 4.773, 21.392], [3.881, 6.364, 20.473], [0.652, -0.0, 20.473], [6.472, 0.0, 13.125], [8.424, -0.0, 13.125], [9.062, 1.591, 12.206], [5.833, 1.591, 12.206], [6.472, 4.773, 15.881], [8.424, 4.773, 15.881], [9.062, 6.364, 14.962], [5.833, 0.0, 14.962], [6.472, 3.182, 18.636], [8.424, 3.182, 18.636], [9.062, 4.773, 17.718], [5.833, 4.773, 17.718], [6.472, 1.591, 21.392], [8.424, 1.591, 21.392], [9.062, 3.182, 20.473], [5.833, 3.182, 20.473], [6.472, 3.182, 13.125], [8.424, 3.182, 13.125], [9.062, 4.773, 12.206], [5.833, 4.773, 12.206], [6.472, 1.591, 15.881], [8.424, 1.591, 15.881], [9.062, 3.182, 14.962], [5.833, 3.182, 14.962], [6.472, 0.0, 18.636], [8.424, -0.0, 18.636], [9.062, 1.591, 17.718], [5.833, 1.591, 17.718], [6.472, 4.773, 21.392], [8.424, 4.773, 21.392], [9.062, 6.364, 20.473], [5.833, -0.0, 20.473]]}, "superlattice_after_relaxing": {"cell_A": [[10.362, 0.0, 0.0], [0.0, 6.364, 0.0], [0.0, 0.0, 22.31]], "symbols": ["In", "N", "Ga", "N", "Ga", "N", "In", "N", "Ga", "N", "Ga", "N", "Ga", "N", "Ga", "N", "Ga", "N", "Ga", "N", "Ga", "N", "Ga", "N", "Ga", "N", "Ga", "N", "Ga", "N", "Ga", "N", "In", "N", "Ga", "N", "Ga", "N", "In", "N", "Ga", "N", "Ga", "N", "Ga", "N", "Ga", "N", "Ga", "N", "Ga", "N", "Ga", "N", "Ga", "N", "Ga", "N", "Ga", "N", "Ga", "N", "Ga", "N", "Ga", "N", "Ga", "N", "Ga", "N", "Ga", "N", "Ga", "N", "Ga", "N", "Ga", "N", "Ga", "N", "Ga", "N", "Ga", "N", "Ga", "N", "Ga", "N", "Ga", "N", "Ga", "N", "Ga", "N", "Ga", "N", "Ga", "N", "Ga", "N", "Ga", "N", "Ga", "N", "Ga", "N", "Ga", "N", "Ga", "N", "Ga", "N", "Ga", "N", "Ga", "N", "Ga", "N", "Ga", "N", "Ga", "N", "Ga", "N", "Ga", "N", "Ga", "N"], "positions_A": [[1.25, 6.364, 1.855], [3.351, 6.364, 1.724], [3.92, 1.624, 0.905], [0.596, 1.713, 0.857], [1.25, 4.764, 4.726], [3.188, 4.687, 4.771], [3.913, -0.0, 3.742], [0.614, -0.0, 3.859], [1.29, 3.182, 1.878], [3.256, 3.182, 1.9], [3.92, 4.74, 0.905], [0.596, 4.651, 0.857], [1.25, 1.6, 4.726], [3.188, 1.677, 4.771], [3.86, 3.182, 3.776], [0.652, 3.182, 3.74], [6.519, -0.0, 1.876], [8.477, -0.0, 1.89], [9.034, 1.622, 0.943], [5.869, 1.6, 0.954], [6.508, 4.755, 4.711], [8.44, 4.756, 4.717], [9.031, 6.364, 3.782], [6.022, 6.364, 3.754], [6.468, 3.182, 1.918], [8.406, 3.182, 1.926], [9.034, 4.742, 0.943], [5.869, 4.764, 0.954], [6.508, 1.609, 4.711], [8.44, 1.608, 4.717], [9.069, 3.182, 3.761], [5.821, 3.182, 3.769], [1.255, 3.182, 7.562], [3.355, 3.182, 7.439], [3.91, 4.778, 6.563], [0.59, 4.87, 6.529], [1.248, 1.553, 10.392], [3.182, 1.482, 10.423], [3.92, 3.182, 9.446], [0.607, 3.182, 9.572], [1.288, -0.0, 7.512], [3.256, 6.364, 7.527], [3.91, 1.586, 6.563], [0.59, 1.494, 6.529], [1.248, 4.811, 10.392], [3.182, 4.882, 10.423], [3.861, 0.0, 9.403], [0.645, -0.0, 9.369], [6.511, 3.182, 7.503], [8.468, 3.182, 7.528], [9.032, 4.794, 6.574], [5.864, 4.777, 6.56], [6.507, 1.565, 10.331], [8.444, 1.567, 10.343], [9.024, 3.182, 9.423], [6.028, 3.182, 9.385], [6.461, -0.0, 7.522], [8.398, 0.0, 7.537], [9.032, 1.57, 6.574], [5.864, 1.587, 6.56], [6.507, 4.799, 10.331], [8.444, 4.797, 10.343], [9.064, 6.364, 9.374], [5.822, -0.0, 9.376], [1.288, 0.0, 13.151], [3.237, 0.0, 13.169], [3.871, 1.566, 12.222], [0.638, 1.575, 12.229], [1.286, 4.773, 15.88], [3.239, 4.769, 15.887], [3.881, 6.364, 14.986], [0.642, -0.0, 14.975], [1.288, 3.182, 18.612], [3.24, 3.182, 18.626], [3.88, 4.774, 17.72], [0.647, 4.778, 17.712], [1.287, 1.618, 21.37], [3.244, 1.608, 21.39], [3.882, 3.182, 20.456], [0.646, 3.182, 20.428], [1.284, 3.182, 13.119], [3.241, 3.182, 13.116], [3.871, 4.798, 12.222], [0.638, 4.789, 12.229], [1.286, 1.591, 15.88], [3.239, 1.595, 15.887], [3.876, 3.182, 14.959], [0.649, 3.182, 14.957], [1.286, -0.0, 18.639], [3.24, 0.0, 18.645], [3.879, 1.59, 17.72], [0.647, 1.586, 17.712], [1.287, 4.746, 21.37], [3.244, 4.756, 21.39], [3.875, 6.364, 20.487], [0.656, -0.0, 20.484], [6.463, 0.0, 13.109], [8.412, 0.0, 13.12], [9.056, 1.584, 12.195], [5.829, 1.588, 12.168], [6.47, 4.771, 15.876], [8.421, 4.771, 15.878], [9.055, 6.364, 14.96], [5.832, -0.0, 14.955], [6.47, 3.182, 18.639], [8.42, 3.182, 18.639], [9.058, 4.774, 17.719], [5.832, 4.775, 17.718], [6.472, 1.595, 21.41], [8.417, 1.595, 21.407], [9.06, 3.182, 20.477], [5.832, 3.182, 20.48], [6.463, 3.182, 13.098], [8.416, 3.182, 13.106], [9.056, 4.78, 12.195], [5.829, 4.776, 12.168], [6.47, 1.593, 15.876], [8.421, 1.593, 15.878], [9.058, 3.182, 14.951], [5.83, 3.182, 14.945], [6.47, -0.0, 18.649], [8.423, 0.0, 18.649], [9.058, 1.59, 17.719], [5.832, 1.589, 17.718], [6.472, 4.769, 21.41], [8.417, 4.769, 21.407], [9.063, 6.364, 20.492], [5.828, -0.0, 20.492]]}, "run_times": ["r²SCAN+rVV10 relaxation of a strained layer in VASP, 2 runs (4 to 32 atoms): 87 to 1,555 s each on 16 vCPUs (AMD EPYC, Intel Xeon).", "r²SCAN and HSE06 levels of a strained layer in VASP, 2 runs (4 to 32 atoms): 257 to 5,920 s each on 16 vCPUs (AMD EPYC).", "r²SCAN levels of a strained layer, without and with spin–orbit coupling, in VASP, 2 runs (4 to 32 atoms): 47 to 1,589 s each on 16 vCPUs (AMD EPYC, Intel Xeon).", "r²SCAN relaxation of the superlattice in VASP (128 atoms): 3,890 s on 60 vCPUs (AMD EPYC).", "r²SCAN levels of a strained layer, without spin–orbit coupling, with a tighter solver, in VASP (32 atoms): 150 s on 16 vCPUs (Intel Xeon).", "r²SCAN levels of a strained layer, with spin–orbit coupling, with a tighter solver, in VASP (32 atoms): 1,131 s on 16 vCPUs (AMD EPYC)."]}